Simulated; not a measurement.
{"formula": "HfAs2", "space_group": "Pnma", "property": "Seebeck coefficient against doping and temperature", "of": {"carriers": "electrons"}, "method": {"name": "Boltzmann equation at a constant relaxation time, on HSE06's bands with spin–orbit coupling, as our own script fitted them to its levels and r²SCAN's", "program": "The DFT code and BoltzTraP2 26.3.1", "known_error": "In our tests on five undoped semimetals at 300 K, it had the wrong sign in two, and missed the measured coefficients by 8 to 79 μV/K, while it gave another, Fe₂VAl, a false gap of about 1 eV. In later tests with the DFT code on ScAs and WSi₂, whose bands overlap by over 1 eV, it had the right signs, and missed their small coefficients by up to 7 μV/K. Our only test on a doped crystal whose bands overlap by over 0.1 eV in r²SCAN was Cu₃SbSe₄, which is really a semiconductor, and there it missed measured coefficients by up to 370 μV/K."}, "notes": ["BoltzTraP2 interpolated the bands from 676 k-points that symmetry leaves distinct, and misses further points near the edges by about 5 meV.", "Each mass is that of one parabolic band with as many electrons and the same conductivity or Seebeck coefficient. Those are of the electrons alone, and count the undoped crystal's own among them.", "The values without an axis are for grains of all orientations side by side.", "While one sign of carrier conducts, the coefficient depends on how the relaxation time changes with energy, and not on its length. The second set of values has scattering in proportion to the density of states, which in doped crystals missed measurements by more, nearly always falling short, and sometimes had the wrong sign. Among undoped semimetals it had the measured sign in CoSi, NbP, NbAs, TaAs and ScAs, but on r²SCAN's bands not in Fe₂VAl.", "Doping only moves the Fermi level in the static crystal's bands, which is crude at 10²¹ per cm³. Phonon drag and polarons are left out, and whether the crystal can be so doped or so heated isn't calculated."], "caution": "Some of these results are doubtful; see the notes after them.", "structure": {"cell": {"a": 6.801, "b": 3.697, "c": 8.975}, "sites": [["Hf", "4c", 0.2262, 0.25, 0.1618], ["As", "4c", 0.0816, 0.25, 0.8522], ["As", "4c", 0.1183, 0.25, 0.4579]], "relaxed_in": "r²SCAN", "starting_structure": "a calculated one from the Materials Project"}, "values": {"seebeck_coefficient_microvolt_per_K": null}, "ground_state": {"method": "r²SCAN", "program": "dft", "energy_above_hull_meV_per_atom": 0, "magnetic_order": "none"}, "notes_on_the_results": {"notes": ["The fit to HSE06's levels misses by more than our check allows. So the figures are only a guide, and aren't counted as this crystal's values.", "The bands are r²SCAN's, corrected by a fit to HSE06's own levels at 63 k-points. Near the edges the fit misses a point that is left out of it by about 61 meV, on average.", "The bands have an overlap of 0.58 eV, against an overlap of 0.56 eV in r²SCAN with spin–orbit coupling. A narrow gap or an overlap can change much with the method, and these results with it. HSE06 was made self-consistent on a thin k-mesh, which can widen a narrow gap by about 0.05 eV.", "Within 0.3 eV of their bottom, the conduction bands have minima at Γ (one valley).", "If the real crystal has a gap, even HSE06 may leave it too narrow or closed, since the structure was relaxed without one, which can move the bonds that set it.", "The undoped crystal's own electrons and holes change the coefficient by 10 μV/K or more up to 10²⁰ per cm³ at 300 K, up to 10²¹ at 600 K and up to 10²¹ at 900 K, and the second set's often at heavier doping and lower temperature too. Those values, of which some even have their sign reversed, hang on the overlap, and on giving electrons and holes the same relaxation time.", "The undoped values hang on the overlap, and the coefficient above all on the assumption that electrons and holes have the same relaxation time. At 300 K the two sets disagree even in its sign, so the bands alone don't settle it.", "The highest power factor is sought among the dopings of 10¹⁷ to 10²¹ per cm³ that give the coefficient the carriers' own sign, and leave the Fermi level within 0.5 eV of the overlap. At 300, 600 and 900 K it is still rising at one of those limits. At 300, 600 and 900 K its coefficient is under 100 μV/K in size, so the carriers' own conduction of heat would leave a poor thermoelectric.", "The remaining notes are on the crystal's structure and ground state.", "Learned potentials relaxed some other structures of this formula and put them higher, and DFT didn't calculate them, so one may still be lower."]}, "run_times": {"this_property": ["r²SCAN+SOC single point with band energies, 15 runs (12 atoms, 240 k-points): from 28 s (bands at 9 k-points) to 58 s (bands at 63 k-points) on 16 vCPUs (AMD EPYC), summing to 11 min.", "Gaussian-process model of a hybrid's correction to the bands, 5 runs: 1 to 2 s each on 4 vCPUs (AMD EPYC), summing to 9 s.", "HSE06+SOC single point with band energies, 9 runs (12 atoms, 20 k-points, bands at 6 k-points, light settings): 59 to 79 s each on 32 vCPUs (AMD EPYC), summing to 9.9 min.", "BoltzTraP2, band interpolation and Boltzmann transport (12 atoms, 13 bands, 676 irreducible k-points): 15 s on 4 vCPUs (AMD EPYC).", "BoltzTraP2, band interpolation and search for valleys (12 atoms, 13 bands, 676 irreducible k-points): 12 s on 4 vCPUs (AMD EPYC).", "Together these used 8.3 vCPU-hours."]}}